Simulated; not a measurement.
{"step": "CH3CH2CH2* → CH3CHCH2* + H*", "face": "D0₂₃-ZrAl₃(110)", "about": "Part of a network of reactions for the thermal atomic layer deposition of ZrAl3 on itself. The slab was cut from the crystal at rev-vdW-DF2's lattice (a = 4.007, c = 17.296 Å), and is 8.6 Å thick, with its lowest 57% of atoms held and Al outermost. In rev-vdW-DF2 it had the lowest surface energy of 26 endings of 5 low-index faces that aren't polar, each in its smallest cell, at chemical potentials midway between those of the film's equilibria with its two neighbouring solids. In rev-vdW-DF2's tests of this slab with Cl, CO and an adatom, a finer k-mesh than the energies' moved an energy of adsorption by up to 0.03 eV (1.9%), a wider cell (where the site was the same) by 0.01 eV (0.7%), and more held layers by 0.05 eV (3.6%), where the percentages are of those energies' mean size. The film is taken to be this form of the crystal, though it may grow in another, or be amorphous.", "method": "Plane-wave PAW DFT in our DFT code. rev-vdW-DF2 made the structures and vibrations, from starts that learned potentials proposed, and r²SCAN+rVV10, optB88-vdW and RPBE are single points on those structures. optB88-vdW is close kin to rev-vdW-DF2, so their agreement shows little, and RPBE has no dispersion, so it binds large fragments too weakly. A star marks what is adsorbed. Each fragment is alone in its cell on a clean face, where a film that grows is crowded and rough. Energies are electronic, with no zero-point energy unless they say so. The slab is Al66Zr18, with its lowest 48 atoms held, in a cell of 1.47 nm² by 27.5 Å, with a dipole correction. Its k-mesh is 2×2 shifted for structures and 3×3 shifted for energies, which are extrapolated from a Gaussian smearing of 0.2 eV. Each energy had a search for lower electronic states. rev-vdW-DF2's also tested for a magnet, and the other methods have spin only where it found one. Wavenumbers are with the slab held still, so by the reduced mass the stretch of a bond to one of its atoms is too low, by up to about half where that atom is much the lighter. Reactants and products are each at their lowest found, and apart, from runs that aren't among those timed here. Atoms count as bonded within 1.22 times the sum of their covalent radii plus 0.1 Å, and hollows of different stacking aren't told apart.", "search": "The learned potential PET-MAD began 18 scans and 40 guesses with the bonds half made, and refined the lowest, which it also tried at 24 other places. Another learned potential climbed from 32 copies of the lowest tops. DFT tried 4 of the lowest paths, and a lower one may exist. Moves between sites and conformers are taken to be faster than the step. One calculator jumped between all these structures, which is the likely cause of any warning on its trajectory's energy.", "known_errors": ["Against 15 barriers of small molecules on Ru, Rh, Ir and NiAl, derived from measurements (three are those of functionals that match molecular beams, one of them RPBE), the mean absolute error was 0.41 eV (46% of the mean size) in rev-vdW-DF2, 0.50 (55%) in r²SCAN+rVV10, 0.35 (39%) in optB88-vdW and 0.16 (18%) in RPBE. On average rev-vdW-DF2 put the 7 from the gas 0.56 eV (77%) too low, the 5 splittings on the surface 0.29 eV (31%) too low and the 3 recombinations 0.28 eV (22%) too high. In rev-vdW-DF2, 29 differences between them of over 0.2 eV (0.87 on average) were 58% off, and 86% had the right sign. So rev-vdW-DF2 missed our pass mark (0.2 eV and 25%, with differences under 50% off and 85% right in sign). RPBE met it. Trends between faces are barely tested. No measured case had a halogen, a precursor or a large ligand, or was on Mo or a silicide.", "A random 162 steps were searched again on PET-MAD alone, about three times as hard and from another seed. In rev-vdW-DF2 its top was over 0.1 eV lower (about 14% of a typical barrier) in 24, and that much higher in 11. Only 10 of the lower ones were converged saddles that lead to the products, and those were at most 0.5 eV lower.", "As a test of the program alone, VASP made r²SCAN+rVV10 single points on the same structures for 1099 steps of smaller fragments without spin. Its barriers differed from our DFT code's by a mean 0.004 eV (0.6% of their mean size), and by at most 0.03."], "outcome": "The top is a saddle that was converged on DFT's forces, with a negative curvature along its mode. DFT relaxations from its two sides gave the structures before and after it. Those could stop at 0.05 eV/Å, so either may be a shelf and no true minimum.", "top_above_the_reactants_eV": {"rev-vdW-DF2": 1.02, "r²SCAN+rVV10": 1.05, "optB88-vdW": 1.09, "RPBE": 1.18, "range": "0.16 eV, 15% of their mean size (0.07 eV without RPBE)"}, "reaction_energy_eV": {"rev-vdW-DF2": 0.1, "r²SCAN+rVV10": 0.14, "optB88-vdW": 0.09, "RPBE": 0.21, "range": "0.12 eV, 89% of their mean size (0.05 eV without RPBE)", "signs": "agree"}, "rates": {"about": "By transition-state theory, at kT/h over the highest in free energy of the top and the two sides, with no tunnelling, diffusion or count of equivalent paths. Where two fragments meet, a constant is per site, and is to be multiplied by both coverages. The adsorbate's atoms vibrate harmonically on a rigid slab, with imaginary modes and those under 50 cm⁻¹ raised to that, which understates the entropy of what is loosely bound.", "°C": [200, 300, 400], "forward": {"rev-vdW-DF2_zero_point_change_to_the_top_eV": -0.17, "rev-vdW-DF2_prefactor_over_the_top_at_300_°C_per_s": "3.6e+12", "log10_rate_constant_per_s": {"rev-vdW-DF2": [3.4, 5.1, 6.2], "r²SCAN+rVV10": [3.0, 4.8, 6.0], "optB88-vdW": [2.7, 4.4, 5.7], "RPBE": [1.7, 3.6, 5.0], "range": [1.7, 1.5, 1.2], "range_without_RPBE": [0.7, 0.7, 0.5]}}, "backward": {"rev-vdW-DF2_zero_point_change_to_the_top_eV": -0.02, "rev-vdW-DF2_prefactor_over_the_top_at_300_°C_per_s": "2.4e+13", "log10_rate_constant_per_s": {"rev-vdW-DF2": [3.8, 5.5, 6.7], "r²SCAN+rVV10": [3.8, 5.5, 6.7], "optB88-vdW": [2.8, 4.7, 6.1], "RPBE": [3.1, 5.0, 6.3], "range": [1.0, 0.8, 0.6], "range_without_RPBE": [1.0, 0.8, 0.6]}}}, "in_rev-vdW-DF2": {"apart": {"CH3CH2CH2*": "C to 1 Al", "CH3CHCH2*": "C to 1 Al (×2)", "H*": "H to 2 Al"}, "along_the_path": {"before": {"eV_against_the_top_on_the_structures_mesh": -0.96, "parting_C4–H5_Å": 1.1, "bonded": "C to 1 Al"}, "top": {"eV_against_the_top_on_the_structures_mesh": 0.0, "parting_C4–H5_Å": 1.65, "bonded": "C to 1 Al (×2); H to 1 Al and 1 Zr"}, "after": {"eV_against_the_top_on_the_structures_mesh": -0.41, "parting_C4–H5_Å": 2.81, "bonded": "C to 1 Al; H to 2 Al and 1 Zr"}}, "at_the_top": {"bonds_to_the_slab_Å": {"C1–Al(s)": [2.14], "C4–Al(s)": [2.54], "H5–Al(s)": [1.95], "H5–Zr(s)": [2.16]}, "own_bonds_Å": {"C1–C4": 1.42, "C4–C7": 1.5}, "bader_charge_e": -0.83, "bader_charges_e": {"C1": -0.46, "C4": -0.04, "C7": 0.03}, "work_function_eV": {"clean": 4.21, "with_it": 3.81}, "d_band_centre_of_the_bonded_atoms_when_clean_eV": 1.24, "largest_move_of_a_slab_atom_Å": 0.18, "wavenumbers_cm-1": "731i 52 87 94 161 222 297 395 425 673 700 841 888 920 964 1086 1091 1158 1222 1338 1358 1411 1416 1448 2889 2951 2999 3021 3030 3100", "structure_Å": "C1 0.00 0.00 2.29; H2 -0.98 0.21 2.72; H3 0.76 0.75 2.51; C4 0.41 -1.36 2.19; H5 0.20 -1.81 0.63; H6 1.49 -1.56 2.12; C7 -0.44 -2.45 2.76; H8 -0.34 -2.45 3.86; H9 -1.51 -2.28 2.55; H10 -0.15 -3.45 2.38; Al(s) -0.16 0.04 0.16; Zr(s) 0.37 -2.45 -1.43"}}, "run_times": ["a search for a fragment's poses with the learned potential PET-MAD (94 atoms): 414 s on 16 vCPUs (AMD EPYC).", "a search for a step's saddles with the learned potential PET-MAD (94 atoms): 1,104 s on 16 vCPUs (AMD EPYC).", "rev-vdW-DF2 search for a saddle and its ends in our DFT code, with the learned potential PET-MAD choosing the steps, 2 runs (94 atoms): 417 to 1,124 s each on 16 vCPUs (AMD EPYC, Intel Xeon).", "rev-vdW-DF2 relaxation of a slab in our DFT code (84 atoms): 34 s on 16 vCPUs (Intel Xeon).", "rev-vdW-DF2 single point on a slab in our DFT code, with a search for lower electronic states, 3 runs (84 to 94 atoms): 20 to 343 s each on 16 vCPUs (AMD EPYC).", "r²SCAN+rVV10 single point on a slab in our DFT code, with a search for lower electronic states, 2 runs (84 to 94 atoms): 112 to 146 s each on 16 vCPUs (AMD EPYC).", "optB88-vdW single point on a slab in our DFT code, with a search for lower electronic states, 2 runs (84 to 94 atoms): 40 to 71 s each on 16 vCPUs (AMD EPYC).", "RPBE single point on a slab in our DFT code, with a search for lower electronic states, 2 runs (84 to 94 atoms): 30 to 60 s each on 16 vCPUs (AMD EPYC).", "searches for saddles and their ends with a learned potential, and not DFT (94 atoms): 9 s on one shared H100.", "rev-vdW-DF2 force constants of an adsorbate by finite differences in our DFT code, 2 runs (94 atoms): 331 to 1,107 s each on 16 vCPUs (AMD EPYC, Intel Xeon)."]}